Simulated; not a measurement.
{"formula": "Ba2SrAu6", "space_group": "P6/mmm", "property": "plasma frequency and Fermi velocity", "method": {"name": "r²SCAN", "program": "The DFT code and BoltzTraP2 26.3.1", "known_error": "In our tests on 28 metals, its plasma frequencies missed the measured ones by 13% in the median and were mostly too high, most of all in the magnets Fe and FeSn, at 1.7 and 2.6 times the measured."}, "notes": ["BoltzTraP2 interpolated the bands from 3072 irreducible k-points. The sums over the Fermi surface are at 300 K, without spin–orbit coupling. The plasma frequency is Drude's, unscreened. All electrons are taken to have one mean free path λ, which isn't calculated. Correlations that make electrons heavier are left out."], "values": {"plasma_frequency_eV": 4.29, "rms_fermi_velocity_1e5_m_per_s": 8.24, "resistivity_times_mean_free_path_1e-16_ohm_m2": 22.7, "lowest_plasma_frequency_eV": 3.13, "highest_plasma_frequency_eV": 4.76, "resistivity_times_mean_free_path_along_best_axis_1e-16_ohm_m2": 19.0, "resistivity_times_mean_free_path_along_worst_axis_1e-16_ohm_m2": 37.2}, "structure": {"cell": {"a": 8.326, "c": 4.118}, "sites": [["Ba", "2c", "1/3", "2/3", 0], ["Sr", "1a", 0, 0, 0], ["Au", "6k", 0.3311, 0, 0.5]], "relaxed_in": "r²SCAN", "starting_structure": "a calculated one from the Alexandria database"}, "ground_state": {"method": "r²SCAN", "program": "dft", "energy_above_hull_meV_per_atom": 9, "magnetic_order": "none"}, "notes_on_the_results": {"notes": ["The plasma frequency is 4.76 eV in the ab plane and 3.13 along c, with a root mean square of 4.29. On their own k-mesh, these sums have 0.28 states per eV and atom at the Fermi level.", "The resistivity times λ is 19.0 × 10⁻¹⁶ Ω m² in the ab plane and 37.2 along c, with a harmonic mean of 22.7."]}, "run_times": {"this_property": ["r²SCAN single point with band energies (9 atoms, 250 k-points, bands at 42 k-points): 22 s on 4 vCPUs (Intel Xeon).", "r²SCAN single point with band energies, 13 runs (9 atoms, 250 k-points): from 12 s (bands at 90 k-points) to 34 s (bands at 1,024 k-points) on 16 vCPUs, summing to 4.6 min.", "BoltzTraP2, band interpolation and Boltzmann transport, 6 runs (9 atoms, 5 bands): from 6 s (42 irreducible k-points) to 1.7 min (3,072 irreducible k-points) on 4 vCPUs (AMD EPYC), summing to 2.4 min.", "Together these used 85 vCPU-minutes."]}}